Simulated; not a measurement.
{"formula": "Y4SiAs2Se", "space_group": "I-4m2", "property": "Bader charges", "method": {"name": "r²SCAN, with Bader's analysis of the density", "program": "our DFT code", "known_error": "In our tests on over 100 crystals, our DFT code's and VASP's mean charges of an element differed by 0.01 e in the median, and by about 0.3 e at most, in perchlorates, where our DFT code's match a calculation with all the electrons."}, "notes": ["Sites are numbered by element in the order of the structure's list, and are given only where an element's atoms differ by 0.05 e or more.", "A Bader charge is not an oxidation state: in a salt it's usually smaller, and in an alloy it also counts how the atoms share the space.", "Our own script averages the atoms' charges, and gives any maximum of the density on a bond between two like atoms of a non-metal or metalloid to those atoms.", "Electrons between the atoms, as in an electride, count as an atom's unless the density has a maximum there."], "structure": {"cell": {"a": 5.816, "c": 11.648}, "sites": [["Y", "4e", 0, 0, 0.2487], ["Y", "4f", 0, 0.5, 0.0038], ["Si", "2a", 0, 0, 0], ["As", "2b", 0, 0, 0.5], ["As", "2c", 0, 0.5, 0.25], ["Se", "2d", 0, 0.5, 0.75]], "relaxed_in": "r²SCAN", "starting_structure": "a calculated one from the Alexandria database"}, "values": {"mean_charges_e": {"Y": 1.78, "Si": -1.96, "As": -1.84, "Se": -1.48}, "charges_of_unlike_sites_e": {"Y1": 1.81, "Y2": 1.75}, "mean_basin_volumes_Å3": {"Y": 15.8, "Si": 34.6, "As": 33.7, "Se": 31.6}}, "ground_state": {"method": "r²SCAN", "program": "our DFT code", "energy_above_hull_meV_per_atom": 29, "magnetic_order": "none"}, "run_times": {"this_property": ["Our DFT code, r²SCAN single point with Bader charges (8 atoms, 432 k-points): 25 s on 4 vCPUs (AMD EPYC)."]}}